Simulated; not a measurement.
{"formula": "BaGaF5", "space_group": "P2_12_12_1", "property": "effective masses", "method": {"name": "r²SCAN without spin–orbit coupling or phonons, as the bare bands' conductivity masses, averaged over each edge's carriers at 300 K", "program": "The DFT code and BoltzTraP2 26.3.1", "known_error": "We have no test on bands as narrow as its holes', whose masses depend strongly on the functional, and whose real carriers often hop as small polarons, while in our tests the electrons' masses of 12 semiconductors were 8% off HSE06's."}, "notes": ["A carrier's mass is the harmonic mean over directions.", "The distance to the next band is the least at one k-point, among the states within 0.1 eV of the edge.", "Values are capped at 50 mₑ. A heavier mass is only rough, and the interpolation's noise can make it far too light.", "Coordinates of k are in the reciprocal axes of the conventional cell.", "The remaining notes are on the crystal's structure and ground state.", "The gap of a halide in r²SCAN is typically 25 to 35% too narrow, by our tests."], "caution": "The crystal's structure or ground state is in some doubt; see the notes after the results.", "values": {"electron_mass_mₑ": 0.59, "electron_masses_by_direction_mₑ": {"along a": 0.56, "along c": 0.6, "along b": 0.61}, "electron_density_of_states_mass_mₑ": 0.58, "effective_density_of_conduction_states_at_300_K_per_cm3": 1.1e+19, "conduction_bottom_at": "Γ", "distance_to_the_next_conduction_band_eV": 0.44, "hole_mass_mₑ": 18, "hole_masses_by_direction_mₑ": {"along a": 9.6, "along b": 24, "along c": "over 50"}, "hole_density_of_states_mass_mₑ": 21, "effective_density_of_valence_states_at_300_K_per_cm3": 2.3e+21, "valence_top_at": "zone-boundary point k = (0, 0, 0.5)", "distance_to_the_next_valence_band_eV": 0.0}, "structure": {"cell": {"a": 4.93, "b": 5.679, "c": 13.933}, "sites": [["Ba", "4a", 0.2243, 0.1561, 0.1586], ["Ga", "4a", 0.1802, 0.1428, 0.4152], ["F", "4a", 0.0158, 0.8619, 0.002], ["F", "4a", 0.0356, 0.8945, 0.4846], ["F", "4a", 0.1189, 0.648, 0.1701], ["F", "4a", 0.1612, 0.0731, 0.8295], ["F", "4a", 0.1905, 0.6018, 0.8447]], "relaxed_in": "r²SCAN", "starting_structure": "a measured one from the Crystallography Open Database"}, "ground_state": {"method": "r²SCAN", "program": "dft", "energy_above_hull_meV_per_atom": 0, "magnetic_order": "none"}, "notes_on_the_results": {"notes": ["The valence band comes within 0.02 eV of its top at Γ too.", "Holes, whose edge lies at the zone-boundary point k = (0, 0, 0.5): 9.59 mₑ along a, 23.7 along b and 53 along c, with a harmonic mean of 18.1. Their band comes within 0.02 eV of that edge at Γ, where the gap counts as direct. Their density-of-states mass, with all bands and valleys, is 20.5 mₑ. Two bands meet at the edge.", "The remaining notes are on the crystal's structure and ground state.", "Learned potentials relaxed some other structures of this formula and put them higher, and DFT didn't calculate them, so one may still be lower."]}, "run_times": {"this_property": ["r²SCAN single point with band energies, 6 runs (28 atoms, 24 k-points): from 19 s (bands at 56 k-points) to 1.8 min (bands at 320 k-points) on 16 vCPUs (AMD EPYC), summing to 5.0 min.", "r²SCAN single point with band energies (28 atoms, 24 k-points, bands at 1 k-point): 21 s on 4 vCPUs (AMD EPYC).", "BoltzTraP2, band interpolation and Boltzmann transport (28 atoms, 20 bands, 302 irreducible k-points): 35 s on 4 vCPUs (AMD EPYC).", "Together these used 83 vCPU-minutes."]}}